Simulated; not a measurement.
{"formula": "La2AuInTe5", "space_group": "Cmc2_1", "property": "effective masses", "method": {"name": "r²SCAN+rVV10 without spin–orbit coupling or phonons, as the bare bands' conductivity masses, averaged over each edge's carriers at 300 K", "program": "The DFT code and BoltzTraP2 26.3.1", "known_error": "In our tests against HSE06 with spin–orbit coupling, r²SCAN's mean masses were 8% off for the electrons of 12 semiconductors and 13% off for the holes of nine, which were mostly too light."}, "notes": ["A carrier's mass is the harmonic mean over directions.", "The distance to the next band is the least at one k-point, among the states within 0.1 eV of the edge.", "Spin–orbit coupling on its heavy atoms can change the masses markedly.", "Coordinates of k are in the reciprocal axes of the conventional cell.", "The remaining notes are on the crystal's structure and ground state.", "Without spin–orbit coupling, a narrow gap in r²SCAN+rVV10 of a compound of Sb, Te, Hg or Tl can be too wide as well as too narrow.", "With spin–orbit coupling a gap in r²SCAN+rVV10 is usually too narrow, so it needn't be nearer the real one than the gap without."], "caution": "The crystal's structure or ground state is in some doubt; see the notes after the results.", "values": {"electron_mass_mₑ": 0.29, "electron_masses_by_direction_mₑ": {"along a": 0.22, "along b": 0.3, "along c": 0.4}, "electron_density_of_states_mass_mₑ": 0.28, "effective_density_of_conduction_states_at_300_K_per_cm3": 3.7e+18, "conduction_bottom_at": "Γ", "distance_to_the_next_conduction_band_eV": 0.48, "hole_mass_mₑ": 0.82, "hole_masses_by_direction_mₑ": {"along b": 0.41, "along a": 1.2, "along c": 2.5}, "hole_density_of_states_mass_mₑ": 1.7, "effective_density_of_valence_states_at_300_K_per_cm3": 5.7e+19, "valence_top_at": "near k = (0.08, 0, 0)", "distance_to_the_next_valence_band_eV": 0.0}, "structure": {"cell": {"a": 4.493, "b": 19.534, "c": 13.108}, "sites": [["La", "4a", 0, 0.1186, 0], ["La", "4a", 0, 0.126, 0.379], ["Au", "4a", 0, 0.2608, 0.5666], ["In", "4a", 0, 0.4139, 0.2102], ["Te", "4a", 0, 0.0374, 0.6028], ["Te", "4a", 0, 0.3032, 0.3471], ["Te", "4a", 0, 0.3105, 0.0343], ["Te", "4a", 0, 0.3691, 0.6892], ["Te", "4a", 0, 0.4958, 0.3944]], "relaxed_in": "r²SCAN+rVV10", "starting_structure": "a calculated one from the Alexandria database"}, "ground_state": {"method": "r²SCAN+rVV10", "program": "dft", "energy_above_hull_meV_per_atom": 61, "magnetic_order": "none"}, "notes_on_the_results": {"notes": ["The remaining notes are on the crystal's structure and ground state.", "The ground state's band edges weren't searched for again with spin–orbit coupling, so its gap with that may be too wide."]}, "run_times": {"this_property": ["r²SCAN+rVV10 single point with band energies, 6 runs (18 atoms, 80 k-points): from 26 s (bands at 28 k-points) to 2.5 min (bands at 251 k-points) on 16 vCPUs, summing to 11 min.", "BoltzTraP2, band interpolation and Boltzmann transport (18 atoms, 6 bands, 663 irreducible k-points): 15 s on 4 vCPUs (AMD EPYC).", "Together these used 3.1 vCPU-hours."]}}